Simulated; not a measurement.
{"formula": "La6InSn", "space_group": "P4/mmm", "property": "magnetic moments under pressure", "method": {"name": "r²SCAN, from cells of slightly less and more volume with the shape and atoms relaxed, at 0 K", "program": "dft", "known_error": "In our tests of r²SCAN on three strongly magnetic metals, the net moment's fall with pressure was within 12% of the measured one in two of them, but three times too small in YFe₂, and in 29 crystals whose d ln m/d ln V was 1 or more, another meta-GGA found no magnetic order in half, and typically differed by a factor of two in the rest."}, "notes": ["The values leave out spin–orbit coupling."], "caution": "The crystal's structure or ground state is in some doubt; see the notes after the results.", "values": {"log_moment_slope_with_log_volume": 10.9, "hydrostatic_bulk_modulus_GPa": 39.8}, "structure": {"cell": {"a": 5.068, "c": 10.126}, "sites": [["La", "1a", 0, 0, 0], ["La", "1b", 0, 0, 0.5], ["La", "4i", 0, 0.5, 0.2519], ["In", "1c", 0.5, 0.5, 0], ["Sn", "1d", 0.5, 0.5, 0.5]], "relaxed_in": "r²SCAN", "starting_structure": "a calculated one from the Alexandria database"}, "ground_state": {"method": "r²SCAN", "program": "dft", "energy_above_hull_meV_per_atom": 0, "magnetic_order": "ferromagnetic", "kind_of_order_is_decided_in_this_method": false}, "notes_on_the_results": {"notes": ["With 2% less and more volume (steps of 0.02 in ln V), and the shape and atoms relaxed, in the same magnetic order, the pressure changes by +0.84 and −0.75 GPa, which is a bulk modulus of 39.8 GPa. Each 1% of volume changes a by 0.34% and c by 0.31%.", "The integral of the spin density's size, which is 0.21 μB per atom, changes by −17.13% when squeezed and by +26.61% when stretched, so d ln m/d ln V is 10.94. The net moment changes by −0.245 and +0.380 μB per formula unit.", "The remaining notes are on the crystal's structure and ground state.", "The magnetic order is undecided, since the lowest states are too close to rank with confidence. DFT often gives a metal weak moments that the real one lacks, so this one's may not be real."]}, "run_times": {"this_property": ["r²SCAN relaxation in a fixed cell, 5 runs (8 atoms, 384 k-points, spin-polarised): from 22 s (1 step) to 52 s (3 steps) on 16 vCPUs (AMD EPYC), summing to 3.2 min."]}}